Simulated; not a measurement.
{"formula": "PtAt2Br2", "space_group": "Cmmm", "property": "band gap", "method": {"name": "HSE06, without phonons or spin–orbit coupling, but for the values that name the coupling", "program": "dft", "known_error": "In our tests on nine compounds of Pd, Pt or Ir without moments, none an oxide, fluoride or chloride, HSE06 missed the measured gap by 0.3 eV on average, either way."}, "notes": ["HSE06's band edges were sought on its k-mesh, at points where the ground state's bands lie at or near their edges, and where its own levels pointed to a narrower gap. So a place that symmetry doesn't fix is usually taken from those bands, and is only rough.", "The change that spin–orbit coupling makes to the gap is from HSE06 made self-consistent with it.", "Coordinates of k are in the reciprocal axes of the conventional cell.", "The remaining notes are on the crystal's structure and ground state.", "Nearly all the compounds of At from which the hull is built are copies of like elements' compounds, so a missing competing phase is likelier than usual.", "Spin–orbit coupling, left out unless a result names it, is strong in At. In our r²SCAN tests it raised four astatides' formation energies by 0.2 eV per At atom, lowered KAtF₄'s by as much, and narrowed the astatides' gaps by up to 0.9 eV."], "caution": "Some of these results are doubtful; see the notes after them.", "values": {"band_gap_eV": 0.67, "gap_type": "indirect", "valence_top_at": "Γ", "conduction_bottom_at": "near k = (0.01, 0.47, 0.22)", "least_direct_gap_eV": 0.89, "least_direct_gap_at": "near k = (0, 0.45, 0.22)", "band_gap_with_spin_orbit_eV": 0.15, "least_direct_gap_with_spin_orbit_eV": 0.53}, "structure": {"cell": {"a": 8.359, "b": 9.146, "c": 4.094}, "sites": [["Pt", "2a", 0, 0, 0], ["At", "4j", 0, 0.2048, 0.5], ["Br", "4g", 0.2981, 0, 0]], "relaxed_in": "r²SCAN+rVV10", "starting_structure": "a guess, made by putting other elements into another crystal's structure, with its cell estimated from like compounds, by learned potentials and a fit to DFT's volumes"}, "ground_state": {"method": "r²SCAN+rVV10", "program": "dft", "energy_above_hull_meV_per_atom": 0, "band_gap_eV": 0.22, "band_gap_with_spin_orbit_eV": 0.0, "magnetic_order": "none"}, "notes_on_the_results": {"notes": ["In so narrow a gap the coupling may have inverted the bands, which this calculation doesn't check.", "The remaining notes are on the crystal's structure and ground state.", "Spin–orbit coupling takes the ground state's density of states at the Fermi level from 0.00 to 0.05 per eV per atom."]}, "run_times": {"this_property": ["HSE06 single point with band energies, 6 runs (5 atoms): from 32 s (105 k-points, bands at 20 k-points) to 41 s (105 k-points, bands at 8 k-points) on 16 vCPUs (Intel Xeon), summing to 3.9 min.", "HSE06 single point, 2 runs (5 atoms): 26 s (105 k-points) and 37 s (147 k-points) on 16 vCPUs (Intel Xeon).", "HSE06+SOC single point with band energies, 3 runs (5 atoms, 105 k-points): from 4.6 min (bands at 2 k-points) to 25 min (bands at 20 k-points) on 16 vCPUs (Intel Xeon), summing to 53 min.", "Together these used 15 vCPU-hours."]}}